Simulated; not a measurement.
{"formula": "Mn5Si4O14", "space_group": "P-1", "property": "electric field gradients and quadrupole couplings", "method": {"name": "r²SCAN+U (U = 1.7 eV on Mn)", "program": "dft", "known_error": "In our tests on 74 crystals, none a known magnet or with a U, 83 quadrupole couplings lay typically 10% from the measured ones, but small ones can be far off, and in four salts with nearly degenerate d orbitals Fe's Mössbauer splittings were mostly 1.6 to 3 times too large."}, "notes": ["The gradients are for atoms at rest. Vzz is the tensor's principal value of largest size. A coupling is the size of eQVzz/h, for the isotope's tabulated quadrupole moment Q (Stone, IAEA, INDC(NDS)-0833, 2021). A site's number counts its element's sites in the structure's order.", "The gradients are those of the magnetic state, whose order, uneven filling of the orbitals or slight distortion can give a site a gradient or an asymmetry that the structure's symmetry forbids. Where it makes a site's atoms differ, the largest is given. An NQR line leaves out the hyperfine field of that order, which would split it.", "The remaining notes are on the crystal's structure and ground state.", "r²SCAN+U can choose the wrong magnetic order, or give one to a crystal that really has none."], "caution": "Some of these results are doubtful; see the notes after them.", "structure": {"cell": {"a": 5.659, "b": 7.583, "c": 8.034, "alpha": 64.32, "beta": 85.19, "gamma": 70.54}, "sites": [["Mn", "1a", 0, 0, 0], ["Mn", "2i", 0.0925, 0.5647, 0.7914], ["Mn", "2i", 0.3441, 0.5664, 0.2969], ["Si", "2i", 0.2464, 0.2295, 0.6246], ["Si", "2i", 0.5058, 0.7838, 0.8553], ["O", "2i", 0.0102, 0.1904, 0.7517], ["O", "2i", 0.1672, 0.3256, 0.4071], ["O", "2i", 0.1993, 0.3338, 0.0589], ["O", "2i", 0.3264, 0.8166, 0.0193], ["O", "2i", 0.3223, 0.4098, 0.6447], ["O", "2i", 0.3999, 0.6549, 0.7827], ["O", "2i", 0.4814, 0.0153, 0.6952]], "relaxed_in": "r²SCAN+U (U = 1.7 eV on Mn)", "starting_structure": "a calculated one from the Materials Project"}, "values": {"sites": {"Mn1": {"Vzz_1e21_V_per_m2": 9.54, "asymmetry": 0.32, "Vzz_axis": "at 89° to its shortest bond (to O)", "isotope": "55Mn", "quadrupole_coupling_size_MHz": 76.1, "highest_NQR_line_MHz": 22.4}, "Mn2": {"Vzz_1e21_V_per_m2": 5.15, "asymmetry": 0.91, "Vzz_axis": "at 82° to its shortest bond (to O)", "isotope": "55Mn", "quadrupole_coupling_size_MHz": 41.1, "highest_NQR_line_MHz": 11.0}, "Mn3": {"Vzz_1e21_V_per_m2": 5.26, "asymmetry": 0.46, "Vzz_axis": "at 64° to its shortest bond (to O)", "isotope": "55Mn", "quadrupole_coupling_size_MHz": 42.0, "highest_NQR_line_MHz": 12.1}, "Si1": {"Vzz_1e21_V_per_m2": -1.47, "asymmetry": 0.68}, "Si2": {"Vzz_1e21_V_per_m2": -1.92, "asymmetry": 0.94}, "O1": {"Vzz_1e21_V_per_m2": 5.66, "asymmetry": 0.81, "isotope": "17O", "quadrupole_coupling_size_MHz": 3.5, "highest_NQR_line_MHz": 0.955}, "O2": {"Vzz_1e21_V_per_m2": 6.59, "asymmetry": 0.91, "isotope": "17O", "quadrupole_coupling_size_MHz": 4.08, "highest_NQR_line_MHz": 1.09}, "O3": {"Vzz_1e21_V_per_m2": -5.81, "asymmetry": 0.39, "isotope": "17O", "quadrupole_coupling_size_MHz": 3.6, "highest_NQR_line_MHz": 1.05}, "O4": {"Vzz_1e21_V_per_m2": 6.32, "asymmetry": 0.77, "isotope": "17O", "quadrupole_coupling_size_MHz": 3.91, "highest_NQR_line_MHz": 1.07}, "O5": {"Vzz_1e21_V_per_m2": -5.52, "asymmetry": 0.59, "isotope": "17O", "quadrupole_coupling_size_MHz": 3.42, "highest_NQR_line_MHz": 0.967}, "O6": {"Vzz_1e21_V_per_m2": 5.39, "asymmetry": 0.85, "isotope": "17O", "quadrupole_coupling_size_MHz": 3.33, "highest_NQR_line_MHz": 0.905}, "O7": {"Vzz_1e21_V_per_m2": 8.16, "asymmetry": 0.39, "isotope": "17O", "quadrupole_coupling_size_MHz": 5.05, "highest_NQR_line_MHz": 1.47}}}, "ground_state": {"method": "r²SCAN+U", "program": "dft", "energy_above_hull_meV_per_atom": 64, "magnetic_order": "antiferromagnetic", "kind_of_order_is_decided_in_this_method": false}, "notes_on_the_results": {"notes": ["By Löwdin's projections, Mn1's d orbitals hold 5.00 electrons, and dxy + dx²−y² − (dxz + dyz)/2 − dz² is −0.30, with z along the axis of Vzz; Mn2's d orbitals hold 5.09 electrons, and dxy + dx²−y² − (dxz + dyz)/2 − dz² is +0.03, with z along the axis of Vzz; Mn3's d orbitals hold 5.22 electrons, and dxy + dx²−y² − (dxz + dyz)/2 − dz² is +0.03, with z along the axis of Vzz. These counts move charge from anions to cations, so they compare only between sites with like neighbours, and to about 0.03 electron. A positive imbalance makes Vzz more positive, but uneven p orbitals, which aren't counted, often outweigh it.", "At Si1, Si2, O1, O2, O3, O4, O5, O6 and O7, a coarser mesh of k-points may change the gradient by up to a quarter, or by 0.04 × 10²¹ V/m² where it is small.", "Where the asymmetry is near 1, Vzz's sign and axis say little.", "The remaining notes are on the crystal's structure and ground state.", "The crystal's relaxation moved far from the starting structure.", "The magnetic order is undecided, since the lowest states are too close to rank with confidence.", "The electrons with a U may settle in several states, and this is the lowest that a search found in this cell.", "The crystal comes out as a metal with its U, which suits insulators: a U favours moments, and an order of charges or orbitals that would open a gap can be missed."]}, "run_times": {"this_property": ["r²SCAN+U single point with electric field gradients, 2 runs (46 atoms, spin-polarised): 4.0 min (120 k-points) and 19 min (210 k-points) on 16 vCPUs (AMD EPYC).", "r²SCAN+U single point (46 atoms, 168 k-points, spin-polarised): 2.7 min on 32 vCPUs (AMD EPYC).", "Together these used 7.5 vCPU-hours."]}}